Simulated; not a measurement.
{"title": "N₂H₄(g) + Cl* → N₂H₃* + HCl(g), at a surface Al atom on otherwise H-covered AlN(0001)", "sort": "exchange with a surface group", "process": "epitaxy on AlN from the vapour, or its doping, pretreatment or contamination", "equation": "N₂H₄(g) + Cl* → N₂H₃* + HCl(g)", "surface": "H-covered AlN(0001): the face that ends in Al. Three top atoms in four bear H, except at the reacting site. The site is two neighbouring top atoms (Al and Al), of which the first bears Cl and the second H. The step takes place at the first of those two atoms. In the equation, * marks a group on the surface.", "molecules": ["hydrazine"], "series": [{"series": "exchange with a surface group, as the reaction changes (crystal: AlN; face: (0001); cover of the other sites: H; other atom's group: H; at a surface Al atom, with one top atom in four uncovered)", "what_changes": "the reaction", "here": "N₂H₄(g) + Cl* → N₂H₃* + HCl(g)"}, {"series": "exchange with a surface group, as the crystal changes (reaction: N₂H₄(g) + Cl* → N₂H₃* + HCl(g); face: (0001); cover of the other sites: H; other atom's group: H)", "what_changes": "the crystal", "here": "AlN, at a surface Al atom, with one top atom in four uncovered"}], "method": {"slab": "The slab has 8 atomic layers, and was built at the bulk's r²SCAN+rVV10 lattice constants. Its lowest two layers are held, as is the underside's ending of H on three dangling bonds in four and BF₃ on the fourth. The top's reconstruction and cover were chosen, and weren't tested against others. For this record DFT relaxed all but the 45 held atoms of the slab's 126 (Al₄₈B₃N₄₈H₁₇ClF₉), in a periodic cell of 10.75 by 10.75 Å at 120° (1.00 nm²) that is 25 Å high. Any DFT that went into making the slab beforehand, as for its lattice constants, was done in our DFT code, another plane-wave PAW code.", "dft": "Plane-wave PAW DFT in VASP 6.6.1, with a cutoff of 500 eV, a 2×2 mesh of k-points shifted from Γ by 0.5 and 0.5 of a step, Gaussian smearing of 0.02 eV and a dipole correction. Each gas is one molecule in a box, at the same cutoff. The PAW datasets are VASP's Al, B_GW, Cl_h, F_GW_new, H_GW and N_GW_new, whose projectors are applied in real space on slabs. Structures were converged on r²SCAN+rVV10's own forces, to 0.03 eV/Å unless a doubt says otherwise, by our optimiser, in which a learned potential only chooses the next point, or for some of this step's minima by a preconditioned L-BFGS on DFT's forces alone. Each energy is then a single point from a fresh start, with its total moment held at a whole number. Where a closed shell on a slab had orbitals that polarise easily, or a narrow gap, a start with opposed moments was tried too, and a triplet if that won, if the gap was narrow or, in r²SCAN+rVV10, if one atom had filled and empty levels close together. A molecule with a small gap was tried at other total moments. Other methods began from r²SCAN+rVV10's moments, and on a slab kept an open shell's total. The lowest state is given, and that search can miss a lower one. The values in HSE06-D3(BJ), rev-vdW-DF2 and RPBE are such single points on r²SCAN+rVV10's structures, and not those methods' own minima or saddles. RPBE has no dispersion term, so can put a state that dispersion binds, as it does a large adsorbed molecule, far too high. Short launches in RPBE start each run, seed its spins, and print the charges of r²SCAN+rVV10's orbitals, which they then hold still. Their energies and forces, of which VASP can warn, aren't used.", "search": "Paths were searched with the potential PET-MAD (PET-MAD-S 1.6, learned from r²SCAN without spin), with D3(BJ) added. From 1 choice of reacting atoms it relaxed 307 poses with the bonds half made, tried to climb from 34 of them to saddles, and drove the bonds from 78 other starts, and found 3 paths, repeats included. 3 of the lowest paths were then tried in DFT. A path, or another reaction altogether, may exist.", "zero_point_terms": "They are harmonic, from the vibrations of 11 atoms at and around the reacting bonds, with all the others held. Each is for r²SCAN+rVV10's own states, and needn't suit a method whose value is between others. DFT's are from central differences of 0.03 Å, which soften the turning of an X–H, so that a free H₂'s or HF's reads up to about 200i cm⁻¹. "}, "known_errors": ["This sort of step hasn't been checked against measurements. Where 17 of our saddles' energies from the gas were set against experiments, mostly for small molecules on silicon and metals, r²SCAN+rVV10 was off by 0.38 eV on average (70% of their mean size), and too low in 16. On the same structures the error was 0.30 eV (55%) in rev-vdW-DF2, 0.28 eV (51%) in RPBE. These checks, and any counts of repeated searches, are from calculations in our DFT code, another code. On our DFT code's structures for 81 cases, VASP's barriers and energies differed from that code's by a mean 0.016 eV in r²SCAN+rVV10 (1.4% of their mean size), by 0.009 eV or less in HSE06-D3(BJ) and RPBE (under 1%), and by 0.031 eV in rev-vdW-DF2 (3%). In the 38 quickest of 64 cases that were repeated whole, r²SCAN+rVV10's values differed by a median 0.013 eV (1%). But three of those searches ended with another path or site, and had values up to fourfold, or 1.5 eV, apart.", "In 94 random steps of this kind, a second search with two to four times the tries found a path more than 0.1 eV lower, or one with no barrier, in 6, where barriers averaged 1.0 eV. Six slower ones hadn't ended, and neither search can find a mechanism that wasn't among its routes.", "In our DFT code, a finer k-mesh moved barriers and reaction energies by under 0.01 eV on average (under 1%), and by 0.17 eV at most.", "Energies are electronic ones, extrapolated to no smearing, with no zero-point, thermal or entropy terms and no spin–orbit coupling. They hold for this slab and coverage, and the slab's size wasn't varied for this case."], "reacting_bonds": {"where_the_product's_search_began": "the molecule's H atom bonds to the surface group's Cl atom, and the rest of the molecule stays on the surface", "bonds_to_form": ["H129–Cl126"], "bonds_to_break": ["N128–H129"], "pairs_that_the_search_drew_together": ["N128–Al6"], "bonds_free_to_break_or_stay": ["Al6–Cl126"]}, "outcome": "No path for this step was found, so the barrier is unknown. One search ended thus: “It reacted in another way first.” The product is the lowest that a separate search with the potential found, relaxed by DFT.", "values": [{"quantity": "barrier", "definition": "No path was found.", "eV": null}, {"quantity": "adsorption energy", "definition": "The energy of the adsorbed complex less that of the reactants apart. It's negative where the gas binds. The value includes a change of the surface's own, in which Al6–Cl126 parted. Only places near the reacting sites were searched.", "eV": {"r²SCAN+rVV10": -3.7, "HSE06-D3(BJ)": -3.6, "rev-vdW-DF2": -3.42, "RPBE": -2.49}, "agreement": "The slab's 3 methods with dispersion agree on the sign, and span 0.28 eV, or 8% of r²SCAN+rVV10's value. RPBE, without dispersion, has the same sign as r²SCAN+rVV10.", "zero_point_term_to_add_eV": {"r²SCAN+rVV10": 0.12}}, {"quantity": "reaction energy"}], "notes": ["HSE06-D3(BJ)'s exact exchange is on VASP's coarser grid (PRECFOCK = Fast). "], "states": {"about": "All of these are r²SCAN+rVV10's, unless a key names another method. An atom's number is its place in the cell, and a bonded neighbour is any atom within about 1.3 times the sum of the covalent radii, which at a saddle can be a mere contact. Energies count from the surface before the step, with any arriving gas far away. Stiff vibrations are the harmonic ones above 1300 cm⁻¹, of the atoms around the reacting bonds alone. A slab's gap and edges are those of the whole thin slab at its k-points, surface states and underside included, so they aren't the material's own. Those points omit Γ, so they can overstate even the slab's gap, and serve only to compare states. Where a molecule has no bound empty level, its LUMO is a state of its box. The dipole is the whole cell's, and is positive where its positive end is on top. Bader's charges are from VASP's smooth valence density, in basins that critic2 found, and in tests lay up to 0.23 e from those of our DFT code (about 6% of Si's, and 10% of H's). ", "in_order": [{"state": "the surface before the step", "is": "a minimum", "lengths_Å": {"Al6–Cl126": 2.11}, "bonded_neighbours_Å": {"Al6": "N17 1.89, N16 1.91, N20 1.91, Cl126 2.11", "Cl126": "Al6 2.11"}, "bader_charges_e": {"Al6": 2.4, "Cl126": -0.8}, "gap_eV": {"r²SCAN+rVV10": 3.87, "HSE06-D3(BJ)": 4.68}, "band_edges_from_the_vacuum_eV": {"r²SCAN+rVV10": {"highest_filled": -8.12, "lowest_empty": -4.25}, "HSE06-D3(BJ)": {"highest_filled": -8.64, "lowest_empty": -3.96}}, "dipole_e_Å": -0.42}, {"state": "the arriving gas", "is": "a molecule of N₂H₄", "lengths_Å": {"N128–H129": 1.01}, "stiff_vibrations_per_cm": [1331, 1667, 1681, 3417, 3431, 3526, 3533], "bonded_neighbours_Å": {"N128": "H129 1.01, H130 1.02, N127 1.44", "H129": "N128 1.01"}, "bader_charges_e": {"N128": -0.8, "H129": 0.41}, "homo_lumo_gap_eV": {"r²SCAN+rVV10": 5.73, "HSE06-D3(BJ)": 6.29}}, {"state": "the adsorbed complex", "is": "a minimum off the path, the lowest that was found with the gas whole, which may lie at another site", "energy_eV": -3.7, "lengths_Å": {"N128–H129": 1.03, "N127–Al6": 2.06, "N128–Al1": 2.07}, "stiff_vibrations_per_cm": [1423, 1532, 1556, 3251, 3268, 3413, 3416], "bonded_neighbours_Å": {"Al1": "N13 1.85, N23 1.86, N16 1.86, N128 2.07", "Al6": "N16 1.86, N20 1.86, N17 1.86, N127 2.06", "N127": "H132 1.02, H131 1.03, N128 1.48, Al6 2.06", "N128": "H130 1.02, H129 1.03, N127 1.48, Al1 2.07", "H129": "N128 1.03"}, "bader_charges_e": {"Al1": 2.4, "Al6": 2.4, "N127": -1.01, "N128": -1.02, "H129": 0.52, "sum over the atoms from the gas": -0.01}, "gap_eV": {"r²SCAN+rVV10": 4.3, "HSE06-D3(BJ)": 5.12}, "dipole_e_Å": 0.43, "other_bonds_since_the_reactants": "Al1–N128, Al6–N127 and Al10–Cl126 formed"}, {"state": "the surface after the step", "is": "a minimum", "lengths_Å": {"N128–Al6": 1.85}, "stiff_vibrations_per_cm": [1441, 1589, 3311, 3389, 3545], "bonded_neighbours_Å": {"Al6": "N128 1.85, N20 1.88, N17 1.89, N16 1.94", "N128": "H130 1.01, N127 1.46, Al6 1.85"}, "bader_charges_e": {"Al6": 2.42, "N128": -1.13}, "gap_eV": {"r²SCAN+rVV10": 3.5, "HSE06-D3(BJ)": 4.43}, "band_edges_from_the_vacuum_eV": {"r²SCAN+rVV10": {"highest_filled": -6.5, "lowest_empty": -3.0}, "HSE06-D3(BJ)": {"highest_filled": -7.13, "lowest_empty": -2.71}}, "dipole_e_Å": 0.25, "other_bonds_since_the_reactants": "Al10–N127 formed"}, {"state": "the leaving gas", "is": "a molecule of HCl", "lengths_Å": {"H129–Cl126": 1.28}, "stiff_vibrations_per_cm": [2973], "bonded_neighbours_Å": {"Cl126": "H129 1.28", "H129": "Cl126 1.28"}, "bader_charges_e": {"Cl126": -0.29, "H129": 0.29}, "homo_lumo_gap_eV": {"r²SCAN+rVV10": 7.8, "HSE06-D3(BJ)": 8.31}}]}, "structures": {"about": "Positions in Å of the reacting groups and the atoms that hold them, with the vacuum along +z. The slab is periodic in its plane, so two bonded atoms may be printed a cell apart. The minima and saddles are r²SCAN+rVV10's.", "the surface before the step": "Al6 3.57 3.11 16.12; Al10 3.58 6.21 15.76; N16 4.49 1.57 15.47; N17 1.79 3.11 15.47; N20 4.49 4.65 15.47; Cl126 3.59 3.10 18.23", "the surface after the step": "Al6 3.55 3.23 16.08; Al10 3.60 6.15 16.01; N16 4.45 1.61 15.53; N17 1.77 3.10 15.43; N20 4.53 4.66 15.37; N127 3.59 5.47 17.88; N128 3.35 4.04 17.73; H130 2.87 3.70 18.56; H131 2.82 5.88 18.40; H132 4.46 5.63 18.40"}, "run_times": ["relaxations with the learned potential PET-MAD and D3(BJ) (126 atoms): 32 s on 8 vCPUs (Intel Xeon).", "search for the step's paths with the learned potential PET-MAD and D3(BJ), 2 runs (132 atoms): 5,504 to 7,744 s each on 16 vCPUs (Intel Xeon).", "r²SCAN+rVV10 relaxation in VASP, with the learned potential PET-MAD choosing the steps, 5 runs (126 to 132 atoms): 356 to 1,920 s each on 32 vCPUs (AMD EPYC, Intel Xeon).", "r²SCAN+rVV10 single point in VASP, after a rough start in RPBE, 8 runs (126 to 132 atoms): 326 to 548 s each on 32 vCPUs (AMD EPYC, Intel Xeon).", "r²SCAN+rVV10 relaxation of a molecule in VASP, with the learned potential PET-MAD choosing the steps, 2 runs (2 to 6 atoms): 71 to 156 s each on 8 vCPUs (AMD EPYC).", "r²SCAN+rVV10 single point of a molecule in VASP, after a rough start in RPBE, 2 runs (2 to 6 atoms): 90 to 120 s each on 8 vCPUs (AMD EPYC).", "r²SCAN+rVV10 search for saddles and their ends in VASP, with the learned potential PET-MAD choosing the steps, 2 runs (132 atoms): 37,607 to 38,763 s each on 32 vCPUs (AMD EPYC).", "search for the lowest product with the learned potential PET-MAD and D3(BJ) (132 atoms): 328 s on 16 vCPUs (AMD EPYC).", "rev-vdW-DF2 single point of a molecule in VASP, after a rough start in RPBE, 2 runs (2 to 6 atoms): 32 to 33 s each on 8 vCPUs (AMD EPYC, Intel Xeon).", "RPBE single point of a molecule in VASP, after a rough start in RPBE, 2 runs (2 to 6 atoms): 20 to 25 s each on 8 vCPUs (AMD EPYC, Intel Xeon).", "HSE06-D3(BJ) single point of a molecule in VASP, after a rough start in RPBE, 2 runs (2 to 6 atoms): 23 to 34 s each on 8 vCPUs (AMD EPYC, Intel Xeon).", "rev-vdW-DF2 single point in VASP, after a rough start in RPBE, 6 runs (126 to 132 atoms): 265 to 505 s each on 16 vCPUs (AMD EPYC, Intel Xeon).", "RPBE single point in VASP, after a rough start in RPBE, 6 runs (126 to 132 atoms): 264 to 457 s each on 16 vCPUs (AMD EPYC, Intel Xeon).", "HSE06-D3(BJ) single point in VASP, after a rough start in RPBE, 6 runs (126 to 132 atoms): 1,381 to 2,397 s each on 32 vCPUs (AMD EPYC, Intel Xeon).", "r²SCAN+rVV10 force constants by finite differences in VASP, 6 runs (126 to 132 atoms): 3,626 to 8,973 s each on 32 vCPUs (AMD EPYC, Intel Xeon).", "r²SCAN+rVV10 force constants by finite differences in VASP, 2 runs (2 to 6 atoms): 278 to 893 s each on 8 vCPUs (AMD EPYC, Intel Xeon).", "r²SCAN+rVV10 relaxation in VASP, by a preconditioned L-BFGS, 3 runs (130 atoms): 1,539 to 2,406 s each on 32 vCPUs (AMD EPYC, Intel Xeon)."]}